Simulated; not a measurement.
{"formula": "CeP5O14", "space_group": "P1", "property": "refractive index and optical absorption", "method": {"name": "r²SCAN+U by independent particles, moved to HSE06's gap, without excitons, local fields, phonons or spin–orbit coupling", "program": "dft", "known_error": "We have no test on magnets, and in our tests on 54 other crystals with direct gaps over 1.2 eV, it missed the refractive index measured below the gap by 3% on average."}, "notes": ["Spin–orbit coupling, which is left out, splits a partly filled f shell, and may change the gap and this spectrum markedly.", "The onsets share the error of HSE06's gap. We have no test on such magnets, and in our tests on 44 magnetic insulators of 3d metals HSE06 missed the measured gap by 0.7 eV on average.", "Coordinates of k are in the reciprocal axes of the conventional cell.", "The remaining notes are on the crystal's structure and ground state.", "A real form can lie above another if it is made at high pressure or temperature. DFT can also misrank two forms, as r²SCAN puts rutile above anatase, and hcp Co above bcc.", "In our tests on UO₂, CeO₂ and CeF₃, the gap in r²SCAN+U was about 1 to 3 eV too narrow (against the measured gaps in Chen and Kaltsoyannis, J. Phys. Chem. C 126, 11426, 2022; Lukens et al., Chemical Science, 2023; and Itoh et al., Journal of Luminescence, 2009).", "r²SCAN+U can choose the wrong magnetic order, or give one to a crystal that really has none."], "caution": "Some of these results are doubtful; see the notes after them.", "structure": {"cell": {"a": 7.257, "b": 8.97, "c": 9.269, "alpha": 82.25, "beta": 77.06, "gamma": 69.5}, "sites": [["Ce", "1a", -0.0098, 0.0034, 0], ["Ce", "1a", 0.4656, 0.5055, 0.4661], ["P", "1a", 0.2612, 0.4036, 0.157], ["P", "1a", 0.3175, 0.9559, 0.4339], ["P", "1a", 0.3603, 0.12, 0.6725], ["P", "1a", 0.3728, 0.5888, 0.8802], ["P", "1a", 0.4258, 0.0601, 0.1272], ["P", "1a", 0.7858, 0.9383, 0.6795], ["P", "1a", 0.7999, 0.467, 0.9085], ["P", "1a", 0.8449, 0.6243, 0.1465], ["P", "1a", 0.8824, 0.605, 0.6009], ["P", "1a", 0.8947, 0.1148, 0.405], ["O", "1a", 0.0381, 0.5031, 0.2105], ["O", "1a", 0.0892, 0.5921, 0.5282], ["O", "1a", 0.1081, 0.0922, 0.4464], ["O", "1a", 0.1967, 0.1213, 0.8], ["O", "1a", 0.2245, 0.744, 0.9238], ["O", "1a", 0.2499, 0.2333, 0.1548], ["O", "1a", 0.3097, 0.7958, 0.4298], ["O", "1a", 0.3208, 0.4461, 0.9876], ["O", "1a", 0.3258, 0.9611, 0.0818], ["O", "1a", 0.3624, 0.2634, 0.5745], ["O", "1a", 0.3924, 0.4171, 0.2502], ["O", "1a", 0.3974, 0.972, 0.5715], ["O", "1a", 0.4135, 0.5361, 0.7286], ["O", "1a", 0.4575, 0.01, 0.2988], ["O", "1a", 0.5666, 0.0456, 0.7363], ["O", "1a", 0.577, 0.5819, 0.9258], ["O", "1a", 0.612, 0.0844, 0.043], ["O", "1a", 0.6677, 0.5855, 0.2301], ["O", "1a", 0.7333, 0.6008, 0.5181], ["O", "1a", 0.7609, 0.2703, 0.4607], ["O", "1a", 0.7797, 0.765, 0.6969], ["O", "1a", 0.8276, 0.304, 0.972], ["O", "1a", 0.8339, 0.9712, 0.5066], ["O", "1a", 0.8588, 0.786, 0.1311], ["O", "1a", 0.898, 0.5636, 0.9782], ["O", "1a", 0.8938, 0.4725, 0.74], ["O", "1a", 0.9201, 0.0768, 0.2507], ["O", "1a", 0.9241, 0.9641, 0.7592]], "relaxed_in": "r²SCAN+U (U = 1 eV on Ce)", "starting_structure": "a measured one from the Crystallography Open Database"}, "values": {"refractive_index_at_long_wavelengths": 1.54, "electronic_permittivity": 2.38, "refractive_index_at_589_nm": 1.55, "refractive_index_at_589_nm_by_polarisation": {"at 51° from c": 1.54, "at 39° from c": 1.55, "at 31° from a": 1.56}, "birefringence_at_long_wavelengths": 0.018, "birefringence_at_589_nm": 0.018, "abbe_number": 96, "onset_of_direct_absorption_at_1_per_μm_eV": 7.0, "onset_above_band_gap_eV": 2.24, "onset_of_direct_absorption_at_10_per_μm_eV": 10.19, "direct_absorption_at_589_nm_per_μm": 0, "efficiency_of_an_ideal_solar_cell_0.5_μm_thick_by_direct_absorption_percent": 0.0}, "ground_state": {"method": "r²SCAN+U", "program": "dft", "energy_above_hull_meV_per_atom": 7, "magnetic_order": "ferromagnetic", "kind_of_order_is_decided_in_this_method": false}, "notes_on_the_results": {"notes": ["Every transition is moved up by 2.78 eV, which makes the least direct gap 4.76 eV, as in HSE06. That is also its band gap, to within 0.02 eV.", "The transition across r²SCAN+U's least direct gap, at the zone-boundary point k = (0, 0, 0.5), is forbidden or nearly so: its Kane energy 2|p|²/m is under 0.01 eV. No transition at that point up to 3.0 eV higher has a mean Kane energy of 1 eV.", "Direct absorption that is under 1 per μm, but can still matter in a thick piece, begins at the least direct gap of 4.76 eV.", "Some polarisation reaches 1 per μm at 6.90 eV, but from 7.28 to 7.49 eV none does, and only at 7.67 eV do they all. The first polarisation lies at 32° from a and the last at 18° from b, 36° apart. In between, the strongest absorption falls back to 0.13 per μm, at 7.34 eV.", "The shift exceeds the gap that it corrects, so the strength of the absorption near the edge is uncertain. Where that absorption is strong, the index is uncertain too, even at long wavelengths. In a magnet one shift for all transitions is crude, and those within an ion's own shell, which colour many such crystals, are missing. r²SCAN+U misplaces the f levels of Ce, so the transitions from or to them are unreliable.", "A weaker band lies below the main absorption, and the onset at 1 per μm may be either's.", "The remaining notes are on the crystal's structure and ground state.", "The crystal lies 7 meV per atom above another structure of this formula, one from the Materials Project in space group P2_1/c.", "The magnetic order is undecided, since the lowest states are too close to rank with confidence."]}, "run_times": {"this_property": ["HSE06 single point with band energies (40 atoms, 18 k-points, bands at 7 k-points, spin-polarised): 15 min on 32 vCPUs (AMD EPYC).", "r²SCAN+U single point with independent-particle optics, 2 runs (40 atoms, 80 k-points, spin-polarised): 10 min (1 k-point for the optics, 81 empty bands) and 91 min (142 empty bands, k·p interpolation between the k-points) on 16 vCPUs.", "Together these used 35 vCPU-hours."]}}